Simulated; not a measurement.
{"formula": "La5Ti5O17", "space_group": "Pnnm", "property": "surface energy and work function", "of": {"face": "(1 1 0)", "terminations": ["O, with O (out of Ti2O4) at 0.65 Å, La at 0.82 Å, half a plane of O at 1.11 Å, half a plane of O at 1.42 Å and Ti at 1.62 Å beneath it as cut", "half a plane of O, with half a plane of O at 0.38 Å, Ti2O3 (out of Ti2O4) at 0.84 Å, O at 1.19 Å, 2 La at 1.31 Å and Ti2O4 at 1.79 Å beneath it as cut"]}, "method": {"name": "r²SCAN on a slab", "program": "dft", "known_error": "In our r²SCAN tests on four faces of Fe and Ni, work functions were 0.25 to 1.0 eV too low, and Fe's mean surface energy matched measurement; other magnets' are untested."}, "notes": ["The slab was started in the crystal's magnetic order, and no other was tried at the face.", "The surface stress is rough: in our test on one face of a metal, it went from 0.8 to 1.9 N/m with the mesh and the thickness.", "The cut isn't flat, but goes round some atoms.", "The cut breaks 20.7 La–O (2.41 to 3.17 Å) and 6.4 Ti–O (1.82 to 2.22 Å) bonds per nm², for the two new faces together.", "The slab's two sides differ, so its energy and stress are their means, and any pair of numbers is in the order of the terminations.", "The slab's atoms weren't shaken in DFT, so any distortion that orders the orbitals at the face may have been missed. In our tests with a U on six faces whose ions have a choice of orbitals, shaking lowered two surface energies, by 12 and 23%.", "The slab is bare and stoichiometric. A learned potential (PET-OMat) chose its cut and starting positions, from which r²SCAN relaxed it, with its middle held. A reconstruction may have been missed, and no other thickness was tried.", "The remaining notes are on the crystal's structure and ground state.", "The crystal's relaxation began in space group Pmn2_1 with 54 atoms in the primitive cell, and ended within 0.03 Å of the higher symmetry of space group Pnnm.", "Without a U, r²SCAN can turn an insulating oxide or halide with moments into a metal.", "r²SCAN can give a metal moments that are too large, or that the real one lacks, and can choose the wrong order."], "caution": "Some of these results are doubtful; see the notes after them.", "structure": {"cell": {"a": 5.516, "b": 31.286, "c": 3.95}, "sites": [["La", "2a", 0, 0, 0], ["La", "4g", 0.0824, 0.2126, 0], ["La", "4g", 0.4891, 0.0922, 0], ["Ti", "2c", 0, 0.5, 0], ["Ti", "4g", 0.044, 0.3222, 0], ["Ti", "4g", 0.4937, 0.5919, 0], ["O", "2d", 0, 0.5, 0.5], ["O", "4g", 0.006, 0.9164, 0], ["O", "4g", 0.1761, 0.7242, 0], ["O", "4g", 0.1966, 0.3794, 0], ["O", "4g", 0.208, 0.5512, 0], ["O", "4g", 0.2835, 0.6368, 0], ["O", "4g", 0.2942, 0.4654, 0], ["O", "4g", 0.3094, 0.2886, 0], ["O", "4g", 0.4931, 0.8284, 0]], "relaxed_in": "r²SCAN", "starting_structure": "a calculated one from the Materials Project", "slab": {"atoms": 108, "thickness_A": 10.9, "surface_cell": {"a": 3.95, "b": 31.77, "gamma": 90.0}}}, "values": {"mean_surface_energy_J_per_m2": 1.32, "work_function_eV": [2.83, 3.24], "mean_tensile_surface_stress_averaged_over_directions_N_per_m": 1.6, "outer_atoms_move_out_from_slab_middle_A": [{"O": -0.08}, {"O": -0.22}]}, "ground_state": {"method": "r²SCAN", "program": "dft", "energy_above_hull_meV_per_atom": 0, "magnetic_order": "ferrimagnetic", "kind_of_order_is_decided_in_this_method": false}, "notes_on_the_results": {"notes": ["In r²SCAN+U (U = 1.4 eV on Ti) the crystal is a metal. Here it's relaxed and cut without the U, which our slabs keep only for closed shells, or for magnets with a clear gap. The slab's d or f electrons may still have settled in other orbitals than the crystal's, which isn't checked directly.", "The remaining notes are on the crystal's structure and ground state.", "The magnetic order is undecided, since the lowest states are too close to rank with confidence.", "The ground state's Fermi level lies about 0.5 eV above a gap of about 2.9 eV, with 2 electrons between them for every 54 atoms. A functional without exact exchange, or a high symmetry, can spread out a carrier that the real crystal traps."]}, "run_times": {"this_property": ["The learned potential PET-OMat, first guess at the structure, which DFT may not use (54 atoms): 13 s on 4 vCPUs (AMD EPYC).", "The learned potential PET-OMat, screening and relaxations of candidate slabs, 6 runs: from 9 s (at most 96 atoms) to 12 min (at most 174 atoms, 9 faces) on 16 vCPUs (AMD EPYC), summing to 23 min.", "r²SCAN relaxation in a fixed cell (54 atoms, 70 k-points, spin-polarised, cell with vacuum, 8 steps): 5.2 min on 16 vCPUs (AMD EPYC).", "r²SCAN relaxation in a fixed cell, 2 runs (108 atoms, 20 k-points, spin-polarised, cell with vacuum): 15 min (10 steps) and 26 min (7 steps) on 32 vCPUs (Intel Xeon).", "r²SCAN single point, 7 runs (54 atoms, spin-polarised): from 3.5 min (140 k-points, cell with vacuum) to 19 min (336 k-points) on 16 vCPUs, summing to 77 min.", "r²SCAN single point, 2 runs (108 atoms, 28 k-points, spin-polarised, cell with vacuum): 8.0 to 15 min each on 32 vCPUs (Intel Xeon).", "Together these used 62 vCPU-hours.", "These runs were for 3 cuts of its faces together."]}}